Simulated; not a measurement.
{"formula": "Rh2SnGe", "space_group": "Pmmn", "property": "orbital make-up of the electronic states", "method": {"name": "r²SCAN, with Löwdin's projections of the states", "program": "our DFT code", "known_error": "In our tests on 61 crystals, our DFT code and VASP agreed within 0.05 eV on a centre and 1 point on a share nine times in ten, but another choice of orbitals often changes a share by 10 to 60% of itself, and typically moves a centre by 0.1 eV, or by 0.3 for an early metal's d and 0.7 for a metal's p."}, "notes": ["Our DFT code projects the states on free atoms' orbitals, made orthogonal by Löwdin's method, and our own script averages over energy, so counts and shares are approximate.", "A shell's centre is the mean energy of the middle 80% of its filled states, over all its element's atoms, and its marks are the means around their 10% and 90% points. Its count includes its share of the bonds, so a formally empty shell has one too.", "Energies are from the Fermi level, and states are counted down to −12 eV, or −17 for Sn 5s, Sn 5p, Ge 4s and Ge 4p. A shell may have gaps between its marks, so its centre is a mean and needn't be a level. Weight in a distant band can pull a mark far out, and the centre too.", "Densities of states are of both spins, and are converged to about 5%, except beside narrow peaks and in dips. Those at the Fermi level are averaged over about 0.1 eV, so beside a steep edge they take in its tail.", "The rest of the states lies in shells that aren't named, such as most elements' outer s, or in no orbital, as between the atoms. Most metals' empty p shells aren't projected on, so their neighbours' counts and shares take in part of that weight.", "These states are calculated without spin–orbit coupling, which would split Sn 5p."], "structure": {"origin_choice": 2, "cell": {"a": 3.756, "b": 5.708, "c": 6.406}, "sites": [["Rh", "4e", 0.25, 0.5007, 0.2063], ["Sn", "2a", 0.25, 0.25, 0.5724], ["Ge", "2b", 0.25, 0.75, 0.8929]], "relaxed_in": "r²SCAN", "starting_structure": "a calculated one from the Open Quantum Materials Database"}, "values": {"filled_shells": {"Rh 4d": {"electrons_per_atom": 8.4, "centre_eV": -2.83, "lower_mark_eV": -5.1, "upper_mark_eV": -1.2}, "Sn 5s": {"electrons_per_atom": 1.4, "centre_eV": -7.69, "lower_mark_eV": -9.3, "upper_mark_eV": -3.7}, "Sn 5p": {"electrons_per_atom": 2.4, "centre_eV": -3.39, "lower_mark_eV": -6.9, "upper_mark_eV": -1.0}, "Ge 4s": {"electrons_per_atom": 1.4, "centre_eV": -9.44, "lower_mark_eV": -10.7, "upper_mark_eV": -4.5}, "Ge 4p": {"electrons_per_atom": 2.5, "centre_eV": -4.17, "lower_mark_eV": -6.3, "upper_mark_eV": -1.6}}, "states_at_the_fermi_level_per_eV_per_atom": 0.29, "mean_states_per_eV_per_atom_in_ranges_from_the_fermi_level": {"−1.5 to 0 eV": 0.62, "−0.3 to 0 eV": 0.28, "0 to 0.3 eV": 0.32, "0 to 1.5 eV": 0.4}, "shares_at_the_fermi_level_percent": {"Rh 4d": 50, "Sn 5p": 20, "Ge 4p": 16, "Ge 4s": 5, "Sn 5s": 3, "the rest": 6}, "states_at_the_fermi_level_per_eV_per_atom_of_its_element": {"Rh 4d": 0.28, "Sn 5s": 0.039, "Sn 5p": 0.23, "Ge 4s": 0.054, "Ge 4p": 0.19}}, "ground_state": {"method": "r²SCAN", "program": "our DFT code", "energy_above_hull_meV_per_atom": 10, "magnetic_order": "none"}, "notes_on_the_results": {"notes": ["Within 1.5 eV of the Fermi level the density of states, per eV and atom and averaged over about 0.1 eV, is highest (1.61) at −1.45 eV. Within 1.5 eV of the Fermi level it is lowest (0.28) at −0.20 eV.", "The remaining notes are on the crystal's structure and ground state.", "The crystal's relaxation began in space group P2_1/m with 8 atoms in the primitive cell, and ended within 0.03 Å of the higher symmetry of space group Pmmn.", "The crystal lies 10 meV per atom above another structure of this formula, one from Alexandria in space group P2_1/c."]}, "run_times": {"this_property": ["Our DFT code, r²SCAN single point with density of states (8 atoms, 360 k-points, 2,160-point k-mesh for the density of states): 24 s on 16 vCPUs (AMD EPYC)."]}}